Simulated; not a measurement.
{"formula": "Sb2AsP", "space_group": "Cm", "property": "one free layer's structure and bands, and the energy to peel it off the crystal", "method": {"name": "r²SCAN+rVV10, with HSE06 for the gap that is marked so", "program": "dft", "known_error": "In our tests its exfoliation energies lay within the wide scatter of measurements for three crystals and 35% under the one measurement for a fourth, the gaps of 11 monolayers were on average a fifth narrower than tunnelling spectra give on a substrate (which itself narrows them), and the ionisation energies of three dichalcogenides were within 0.15 eV of the usual values on a substrate, so that with the narrow gaps their affinities came out 0.4 to 0.6 eV too large, while wide-gap BN's ionisation energy was 1.5 eV too small. Those tests were all without HSE06."}, "notes": ["X lies along the layer's a, and Y along its b.", "The layer is polar, so its ionisation energies and affinities are for its lower face and then its upper one, by the heights in its structure.", "The layer's other figures leave out spin–orbit coupling.", "The layer was relaxed with about 14 Å of vacuum between its images, keeping its symmetry, and wasn't tested for distortions or unstable vibrations. Its cell is converged to about 0.3% by its stress, with any steps made between relaxations in fixed cells.", "The space group and the ground state are the bulk crystal's, as are the sizes of the errors in the later notes, though their warnings about the method hold for the layer too."], "caution": "Some of these results are doubtful; see the notes after them.", "values": {"exfoliation_energy_meV_per_Å2": 29.4, "exfoliation_energy_meV_per_atom": 133, "layer_band_gap_eV": 0.69, "layer_gap_is_direct": false, "layer_least_direct_gap_eV": 0.96, "layer_valence_top_at": "a point 0.7 of the way from Γ to Y", "layer_conduction_bottom_at": "Γ", "layer_band_gap_hse06_eV": 1.02, "layer_band_gap_with_spin_orbit_eV": 0.67, "layer_ionisation_energy_eV": [4.5, 4.39], "layer_electron_affinity_eV": [3.81, 3.69], "layer_step_in_vacuum_level_eV": 0.11, "layer_magnetic_order": "none", "layer_thickness_between_outermost_nuclei_Å": 2.72, "layer_strain_when_freed_percent": {"least": -0.9, "greatest": 2.5}, "layer_spacing_in_the_crystal_Å": 5.81, "shortest_contact_between_layers_Å": 3.79}, "structure": {"free_layer": {"layer_group_in_its_standard_setting": "pm11", "cell": {"a": 3.876, "b": 4.757, "gamma": 90.0}, "columns": ["element", "x", "y", "height_Å"], "atoms": [["Sb", 0.5, 0.6697, -1.362], ["Sb", 0.0, 0.19, 1.362], ["As", 0.5, 0.8098, 1.201], ["P", 0.0, 0.3132, -1.109]], "relaxed_in": "r²SCAN+rVV10"}, "bulk_crystal": {"cell": {"a": 11.614, "b": 3.912, "c": 4.641, "beta": 90.37}, "sites": [["Sb", "2a", 0, 0, 0], ["Sb", "2a", 0.2665, 0, 0.4757], ["As", "2a", 0.4903, 0, 0.6112], ["P", "2a", 0.7849, 0, 0.1112]], "relaxed_in": "r²SCAN+rVV10", "starting_structure": "a calculated one from the Alexandria database"}}, "ground_state": {"method": "r²SCAN+rVV10", "program": "dft", "energy_above_hull_meV_per_atom": 57, "magnetic_order": "none"}, "notes_on_the_results": {"notes": ["Where the edges lie is less sure than the gap, since other valleys may come close.", "In HSE06, by the DFT code, at the same positions and without spin–orbit coupling or a dipole correction, the layer's gap is 1.02 eV, indirect by 0.29 eV. The crystal's gap in HSE06 is 0.39 eV.", "In the DFT code's r²SCAN+rVV10, with no dipole correction, the layer's gap is 0.67 eV with spin–orbit coupling and 0.69 eV without.", "The shortest contact between the crystal's layers is Sb–Sb, which may be partly a chemical bond, unlike those in the van der Waals crystals of our tests.", "The remaining notes are on the crystal's structure and ground state.", "In r²SCAN+rVV10, a gap as narrow as this crystal's is often half the real one, or less."]}, "run_times": {"this_property": ["r²SCAN+rVV10 single point, 9 runs (4 atoms): from 8 s (56 k-points, cell with vacuum) to 17 s (392 k-points) on 4 vCPUs (AMD EPYC), summing to 2.1 min.", "r²SCAN+rVV10 relaxation in a fixed cell, 6 runs (4 atoms, 56 k-points, cell with vacuum): from 10 s (4 steps) to 18 s (7 steps) on 4 vCPUs (AMD EPYC), summing to 84 s.", "r²SCAN+rVV10 single point with band energies, 2 runs (4 atoms, 56 k-points, bands at 147 k-points, cell with vacuum): 10 to 22 s each on 16 vCPUs.", "r²SCAN+rVV10 single point with band energies, 4 runs (4 atoms, 56 k-points, cell with vacuum): from 9 s (bands at 10 k-points) to 16 s (bands at 23 k-points) on 4 vCPUs (AMD EPYC), summing to 46 s.", "HSE06 single point with band energies, 3 runs (4 atoms): from 15 s (144 k-points, bands at 5 k-points) to 26 s (70 k-points, bands at 4 k-points) on 16 vCPUs, summing to 62 s.", "r²SCAN+rVV10+SOC single point with band energies (4 atoms, 40 k-points, bands at 14 k-points, cell with vacuum): 10 s on 16 vCPUs (AMD EPYC).", "Together these used 45 vCPU-minutes."]}}